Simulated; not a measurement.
{"formula": "Mg3Rh3Ge", "space_group": "R-3m", "property": "relaxed structure and formation energy", "method": {"name": "r²SCAN", "program": "dft", "known_error": "On alloys and other crystals with few anions or none in our tests, it missed measured formation enthalpies by 0.05 eV per atom and volumes by 1.5% on average. Its competing phases and elements may have used any of our builds. Put on one zero, their energies agreed within 0.13 meV per atom in nine of ten, but about one magnetic run in fifty ended in another state."}, "notes": ["A learned potential took the relaxation's first steps, and DFT finished it. No distortion of lower symmetry was looked for, except any that an order of spins or orbitals brings, so the crystal may be unstable against one.", "The hull is built from a list of measured and predicted phases of these elements, in the same method. Most of those were relaxed by a learned potential and then loosely by DFT, which in a few left the potential's cell as it was.", "In our tests the cohesive energies of 22 transition metals missed by 0.4 eV per atom on average, and a compound carries its elements' errors in proportion.", "The states at the Fermi level are averaged over about 0.1 eV.", "The formation energy is relative to hcp Mg, fcc Rh and diamond Ge.", "Our list of phases has no other structure of this formula, so none was compared."], "values": {"formation_energy_eV_per_atom": -0.568, "energy_above_hull_meV_per_atom": 22, "cohesive_energy_eV_per_atom": 4.19, "band_gap_eV": 0.0, "states_at_fermi_level_per_eV_per_atom": 0.16, "unenhanced_sommerfeld_coefficient_mJ_per_K2_per_mol_of_atoms": 0.38, "density_g_per_cm3": 6.75, "volume_Å3_per_atom": 15.96, "magnetic_order": "none", "dimensions_of_bonding": 3, "is_polar": false, "nearest_neighbours_Å": {"Mg–Rh": 2.6, "Rh–Ge": 2.6}, "neighbours": {"Mg": "6 Rh (4 at 2.60 and 2 at 2.71 Å), 4 Mg at 3.04 Å and 2 Ge at 3.04 Å", "Rh": "6 Mg (4 at 2.60 and 2 at 2.71 Å), 2 Ge at 2.60 Å and 4 Rh at 3.04 Å [distorted cuboctahedron]", "Ge": "6 Rh at 2.60 Å and 6 Mg at 3.04 Å"}, "lowest_mixture_of_other_formulas": [{"formula": "Mg2Rh3Ge", "space_group": "P-3m1", "share_of_atoms": 0.643, "formation_energy_eV_per_atom": -0.659, "structure_is_from": "OQMD"}, {"formula": "Mg2Rh", "space_group": "I4/mmm", "share_of_atoms": 0.214, "formation_energy_eV_per_atom": -0.429, "structure_is_from": "the Materials Project"}, {"formula": "Mg2RhGe", "space_group": "P6_3/mmc", "share_of_atoms": 0.143, "formation_energy_eV_per_atom": -0.52, "structure_is_from": "OQMD"}], "energy_above_that_mixture_meV_per_atom": 22}, "structure": {"cell": {"a": 8.457, "c": 5.41}, "sites": [["Mg", "9d", 0.5, 0, 0.5], ["Rh", "9e", 0.5, 0, 0], ["Ge", "3b", 0, 0, 0.5]], "relaxed_in": "r²SCAN", "before_relaxation": {"source": "a calculated one from the Alexandria database", "space_group": "R-3m", "cell": {"a": 8.537, "c": 5.455}, "sites": [["Mg", "9d", 0.5, 0, 0.5], ["Rh", "9e", 0.5, 0, 0], ["Ge", "3b", 0, 0, 0.5]]}}, "notes_on_the_results": {"notes": ["The relaxed crystal is itself among the listed phases, one from Alexandria.", "No lower state came from starting with parallel spins."]}, "run_times": {"relaxation_and_ground_state": ["The learned potential PET-MAD, first guess at the structure, which DFT may not use (7 atoms): 18 s on 4 vCPUs (AMD EPYC).", "r²SCAN single point, 5 runs (7 atoms): from 7 s (7×7×7 k-mesh, light settings) to 15 s (10×10×10 k-mesh) on 4 vCPUs (AMD EPYC), summing to 51 s.", "r²SCAN relaxation (7 atoms, 7×7×7 k-mesh, 6 steps): 13 s on 4 vCPUs (AMD EPYC).", "r²SCAN single point with band energies (7 atoms, 8×8×8 k-mesh, bands at 249 k-points): 8 s on 16 vCPUs (AMD EPYC).", "Together these used 7.6 vCPU-minutes."]}}